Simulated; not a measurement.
{"formula": "ScNb2Co9", "space_group": "R-3m", "property": "magnetic ground state among collinear orders", "method": {"name": "r²SCAN", "program": "dft", "known_error": "On metals of V to Ni other than oxides and halides in our tests, it told rightly whether a magnet has a net moment or is an antiferromagnet in 82 of 96, made strong magnets' net moments 14% too large on average, and gave moments to 13 of 22 that have no magnetic order. Its competing phases and elements may have used any of our builds. Put on one zero, their energies agreed within 0.13 meV per atom in nine of ten, but about one magnetic run in fifty ended in another state."}, "notes": ["The moments are spins alone, and a site's is that within a sphere whose radius is about 0.4 of its atom's shortest bond.", "A label such as Co1 counts that element's sites, in the structure's order.", "Moments that are too large can reverse the polarisation's sign, as they do in iron.", "r²SCAN puts the magnetic metals Cr, Fe and Co too low in energy beside many of their compounds, so one that has been made can seem unstable, most of all where that element is among its competing phases.", "In our tests r²SCAN made most magnetic metals' net moments too large, a few by over half. A weak moment can be several times too large, and even a large one may not be real."], "caution": "Some of these results are doubtful; see the notes after them.", "values": {"magnetic_order": "ferromagnetic", "kind_of_order_is_decided_in_this_method": true, "net_moment_μB_per_formula_unit": 14.24, "magnetisation_T": 1.07, "site_moments_μB": {"Sc": -0.34, "Nb": 0.05, "Co1": 1.75, "Co2": 1.84, "Co3": 1.74}, "spin_polarisation_at_fermi_level_percent": -43, "list_of_orders": [{"order": "parallel spins", "energy_meV_per_magnetic_atom": 0}, {"order": "spins opposed in none of the Co3–Co3 pairs at 2.37 Å, none of the Co1–Co3 pairs at 2.38 Å, half of the Co2–Co3 pairs at 2.41 Å and none of the Co1–Co2 pairs at 3.93 Å", "energy_meV_per_magnetic_atom": 81}, {"order": "spins opposed in none of the Co3–Co3 pairs at 2.37 Å, none of the Co1–Co3 pairs at 2.38 Å, half of the Co2–Co3 pairs at 2.41 Å and all of the Co1–Co2 pairs at 3.93 Å", "energy_meV_per_magnetic_atom": 89}]}, "structure": {"cell": {"a": 4.764, "c": 23.566}, "sites": [["Sc", "3a", 0, 0, 0], ["Nb", "6c", 0, 0, 0.1436], ["Co", "3b", 0, 0, 0.5], ["Co", "6c", 0, 0, 0.3334], ["Co", "18h", 0.1659, 0.8341, 0.2491]], "relaxed_in": "r²SCAN", "starting_structure": "a calculated one from the Alexandria database"}, "ground_state": {"method": "r²SCAN", "program": "dft", "energy_above_hull_meV_per_atom": 37}, "notes_on_the_results": {"notes": ["By their coarse meshes of k-points, the list's energies can be several meV off.", "The polarisation is averaged over about 0.1 eV, and is negative since it favours the minority spin.", "The opposed moments on Sc are too small to count in the order's name, and over 0.5 μB they would make it ferrimagnetic.", "This is the lowest state found from 16 collinear starts. The list's distances and energies, per Co, are from rougher runs with fewer k-points, on the structure relaxed from parallel spins. With the two compared states relaxed and with the full k-points, the best other state lies 71 meV per Co higher. The list leaves out further states, from +99 up."]}}